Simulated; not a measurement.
{"formula": "RbCmPo2", "space_group": "R-3m", "property": "Bader charges", "method": {"name": "r²SCAN+rVV10, with Bader's analysis of the density", "program": "our DFT code", "known_error": "In our tests on over 100 crystals, our DFT code's and VASP's mean charges of an element differed by 0.01 e in the median, and by about 0.3 e at most, in perchlorates, where our DFT code's match a calculation with all the electrons."}, "notes": ["A Bader charge is not an oxidation state: in a salt it's usually smaller, and in an alloy it also counts how the atoms share the space.", "Our own script averages the atoms' charges, and gives any maximum of the density on a bond between two like atoms of a non-metal or metalloid to those atoms.", "The values leave out spin–orbit coupling.", "The remaining notes are on the crystal's structure and ground state.", "Nearly all the compounds of Cm and Po from which the hull is built are copies of like elements' compounds, so a missing competing phase is likelier than usual.", "The ground state's two gaps alone don't show whether spin–orbit coupling has inverted the bands.", "Without spin–orbit coupling, the gap in r²SCAN+rVV10 of a compound of Pb, Bi or Po can be far wider than the real one, as it is in PbTe and Bi₂Te₃.", "With spin–orbit coupling a gap in r²SCAN+rVV10 is usually too narrow, unless the bands are inverted, so it needn't be nearer the real one than the gap without.", "r²SCAN+rVV10 can choose the wrong magnetic order, or give one to a crystal that really has none."], "structure": {"cell": {"a": 4.661, "c": 25.858}, "sites": [["Rb", "3a", 0, 0, 0], ["Cm", "3b", 0, 0, 0.5], ["Po", "6c", 0, 0, 0.2358]], "relaxed_in": "r²SCAN+rVV10", "starting_structure": "a guess, made by putting other elements into another crystal's structure, with its cell estimated from like compounds, by learned potentials and a fit to DFT's volumes"}, "values": {"mean_charges_e": {"Rb": 0.76, "Cm": 1.59, "Po": -1.18}, "mean_basin_volumes_Å3": {"Rb": 30.4, "Cm": 23.6, "Po": 54.1}}, "ground_state": {"method": "r²SCAN+rVV10", "program": "our DFT code", "energy_above_hull_meV_per_atom": 0, "magnetic_order": "antiferromagnetic"}, "run_times": {"this_property": ["Our DFT code, r²SCAN+rVV10 single point with Bader charges (8 atoms, 128 k-points, spin-polarised): 33 s on 16 vCPUs (Intel Xeon)."]}}